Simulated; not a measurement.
{"compound": "Nb2Cl10", "formula": "Cl10Nb2", "g_per_mol": 540.3, "ligands_with_charges_guessed_from_their_bond_lengths": {"Cl": "[Cl-], bound 8 by 1 Cl, 2 by 1 Cl to 2 metal atoms"}, "crystal": "The start is a measured structure (Zalkin and Sands, 1958, Acta Crystallographica (1,1948-23,1967) 11 615; COD 2310702). As it's used here, it's in C2/m and is made of molecules, with 3 Cl10Nb2 in a primitive cell.", "method": "Plane-wave PAW DFT in VASP 6.6.1, at 520 eV, without spin–orbit coupling. rev-vdW-DF2 relaxed the crystal, with its cell and in its starting symmetry unless a mode at Γ proved clearly unstable, and the free molecule. r²SCAN-D4, r²SCAN+rVV10 and, in all but the dearest crystals, PBE0-D4 are single points on those structures. The compound is taken to stay this crystal and to evaporate whole: melting, other crystal forms, the loss of a ligand and decomposition weren't calculated, so a value doesn't show that it can be sublimed. Each molecule is in a cube that keeps it over 9 Å from its images, with a dipole correction. The crystal's k-mesh is 3×2×2 for its energies, in a primitive cell of 5.8×12.8×12.8 Å. PBE0's exact exchange is cut off at 7 Å in both phases. No other size of molecule was tried in the vapour. Every method shares rev-vdW-DF2's harmonic vibrations. The crystal has no thermal expansion or disorder, which overstates the entropy of sublimation and the pressure. The gas is ideal, with one conformer and any mirror image. Above its melting point the real pressure is the liquid's, which is lower. The vibrations come from finite differences, of 0.015 Å in the gas and 0.015 Å in the crystal, in a cell of 72 atoms at one k-point, with Phonopy and no dipole–dipole correction. Imaginary modes count as real, and none as under 8 cm⁻¹.", "known_errors": ["In a check against measurements, rev-vdW-DF2 met our marks for enthalpies and temperatures, but missed our mark for changes between like compounds. They're mostly halides, carbonyls, cyclopentadienyls and β-diketonates, with no amide or alkoxide. Some vibrations, single points and gases' shapes were redone after its first scores.", "On 69 measured crystals the enthalpy's mean error was 13% in rev-vdW-DF2, 13% in r²SCAN-D4, 19% in r²SCAN+rVV10 and 11% in PBE0-D4, with biases of +8%, +3%, +17% and +3%. Part of that is the measurements', as two of one compound differ by 13% on average, in the 39 that have several. In rev-vdW-DF2 the change between 92 like pairs was off by 14 kJ/mol (81% of its mean size), with the right sign in 40 of the 53 changes of 10 kJ/mol or more.", "On 29, the kelvins at which a measured pressure is reached were off by 8%, 12%, 8% and 12%, in that order of methods, and the pressures by a mean 1.0, 1.6, 1.0 and 1.7 powers of ten. For the 16 metal-organics, hypothetical packings included, log10 of the calculated pressure over the measured one averaged +1.2, +1.9, +0.1 and +2.4, and 9 M(acac)3's entropies of sublimation were 12 to 20% too high, which r²SCAN+rVV10's high enthalpies offset.", "Hypothetical packings were off by 24% in 25 enthalpies and 15% in 6 temperatures, in rev-vdW-DF2. The worst temperature, ZrBr4's, was off by -44%.", "A second DFT program, our DFT code, repeated 44 early crystals' static energies on the same structures. It differed by a mean 1.5% in r²SCAN+rVV10, but was always lower in rev-vdW-DF2: by 4 to 7% for compounds with carbon, and by up to 18% for halides.", "In small crystals, 680 eV (six tested) or finer grids (five) moved the static energies by 0.6% at most. Another 3 Å on the least vacuum and the mesh's least repeat (eleven) moved them by up to 0.3%, or 2% in SbI3. A larger cell for the vibrations moved six crystals' entropies by up to 1.6%, and their lowest optical modes by up to 7%, but in 39 whose first cell had forces of over 0.04 eV/Å it moved the entropy by up to 6%, and in 17 of those a low mode by 10 to 58%. ", "For a random 30 early molecules of over 35 atoms, a longer search of the gas's shapes, from another seed, gained at most 0.6 kJ/mol (0.3% of the static energy). "], "spin": {"net_unpaired_electrons": "0", "about": "No other spin of the crystal's own molecule was calculated. The monomer's spin was chosen separately."}, "sublimation": [{"change": "Nb2Cl10, crystal → Nb2Cl10, gas", "static_energy_kJ_per_mol": {"rev-vdW-DF2": 123.3, "r²SCAN-D4": 97.2, "r²SCAN+rVV10": 122.5, "PBE0-D4": 106.6, "range": "26.1 kJ/mol, 23% of their mean size"}, "enthalpy_at_298_K_kJ_per_mol": {"rev-vdW-DF2": 118.2, "r²SCAN-D4": 92.1, "r²SCAN+rVV10": 117.5, "PBE0-D4": 101.6, "range": "26.1 kJ/mol, 24% of their mean size"}, "entropy_at_298_K_and_1_bar_J_per_mol_K": 209, "zero_point_change_kJ_per_mol": -2.5}, {"change": "1/2 Nb2Cl10, crystal → NbCl5 (the monomer), gas", "static_energy_kJ_per_mol": {"rev-vdW-DF2": 86.3, "r²SCAN-D4": 71.4, "r²SCAN+rVV10": 88.5, "PBE0-D4": 75.4, "range": "17.1 kJ/mol, 21% of their mean size"}, "enthalpy_at_298_K_kJ_per_mol": {"rev-vdW-DF2": 81.5, "r²SCAN-D4": 66.6, "r²SCAN+rVV10": 83.6, "PBE0-D4": 70.6, "range": "17.0 kJ/mol, 22% of their mean size"}, "entropy_at_298_K_and_1_bar_J_per_mol_K": 189, "zero_point_change_kJ_per_mol": -2.4}], "vapour_pressure_over_the_crystal": {"°C": [0, 25, 50, 100], "log10_Pa": {"rev-vdW-DF2": [-0.7, 0.6, 1.7, 3.4], "r²SCAN-D4": [2.1, 3.2, 4.1, 5.5], "r²SCAN+rVV10": [-1.2, 0.2, 1.3, 3.1], "PBE0-D4": [1.3, 2.5, 3.4, 4.9], "range": [3.3, 3.0, 2.8, 2.4]}, "K_at_which_it_is_133_Pa_(1_Torr)": {"rev-vdW-DF2": 335, "r²SCAN-D4": 273, "r²SCAN+rVV10": 344, "PBE0-D4": 290, "range": "71 K, 23% of their mean size"}, "share_of_the_molecules_there": {"Nb2Cl10": {"rev-vdW-DF2": 2.2e-05, "r²SCAN-D4": 0.00016, "r²SCAN+rVV10": 8.6e-05, "PBE0-D4": 3e-05}, "NbCl5 (the monomer)": {"rev-vdW-DF2": 1.0, "r²SCAN-D4": 1.0, "r²SCAN+rVV10": 1.0, "PBE0-D4": 1.0}}}, "parts_of_the_first_static_energy_kJ_per_mol": {"parting_the_rigid_molecules_in_rev-vdW-DF2": 123.8, "their_relaxing_in_the_gas_in_rev-vdW-DF2": -0.5, "the_D4_term_of_r²SCAN-D4": 63.7, "the_D4_term_of_PBE0-D4": 128.9}, "in_rev-vdW-DF2": {"mean_bonds_Å": {"measured": {"Nb–Cl": 2.375}, "relaxed_crystal": {"Nb–Cl": 2.385}, "gas": {"Nb–Cl": 2.386}}, "crystal": {"density_g_per_cm3": 2.849, "short_contacts_between_molecules_Å": {"Cl···Cl": 3.55, "Nb···Cl": 4.27}, "lowest_optical_modes_at_Γ_cm-1": "28 28 30 31 31 35 38 45 45 46 48 49", "space_group": "C2/m", "hall_symbol": "-C 2y", "cell_Å_and_degrees": [18.312, 17.777, 5.805, 90.0, 90.482, 90.0], "fractional_sites": "Nb 0.0000 0.1110 0.0000; Nb 0.8332 0.6111 0.5136; Cl 0.0563 0.1920 0.2472; Cl 0.6022 0.5974 0.7700; Cl 0.4478 0.5000 0.7709; Cl 0.9355 0.5976 0.7492; Cl 0.7770 0.6919 0.7587; Cl 0.7309 0.5975 0.2786; Cl 0.8894 0.6918 0.2682; Cl 0.8854 0.5000 0.2879; Cl 0.7812 0.5000 0.7399"}, "gas": {"Nb2Cl10": {"search": "The learned potential OrbMol-v2 relaxed 8 shaken starts, with any groups turned, and no other isomer tried. DFT relaxed the shape that it has in the crystal's start, and the potential's lowest. They ended within 0.3 kJ/mol.", "ligand_atoms_at_bonding_distance": "Nb has 6 Cl (×2)", "dipole_D": 0.0, "symmetry_within_0.3_Å": {"symmetry_number": 4}, "lowest_modes_cm-1": "38 48 50 51 84 91 94 98 118 119 129 142", "structure_Å": "Nb 0.662 1.252 1.406; Nb -0.662 -1.252 -1.406; Cl 2.808 1.681 2.022; Cl -0.545 2.599 2.784; Cl 0.690 2.791 -0.324; Cl 0.472 -0.594 2.792; Cl 0.545 -2.599 -2.784; Cl -2.808 -1.681 -2.022; Cl -0.472 0.594 -2.792; Cl -0.690 -2.791 0.324; Cl -1.521 0.416 0.346; Cl 1.521 -0.416 -0.346"}, "NbCl5 (the monomer)": {"search": "The learned potential OrbMol-v2 relaxed 32 shaken starts, with its groups turned and its ligands swung about the metal. DFT relaxed the shape that it has in the crystal's start, and the potential's lowest. The second ended lower, by 7.3 kJ/mol.", "net_unpaired_electrons": 0, "ligand_atoms_at_bonding_distance": "Nb has 5 Cl", "dipole_D": 0.0, "symmetry_within_0.3_Å": {"symmetry_number": 6}, "lowest_modes_cm-1": "57 57 141 141 170 176 176 312 379 386 419 419", "structure_Å": "Nb 0.000 0.000 0.000; Cl 1.665 -1.024 1.170; Cl 1.589 1.099 -1.299; Cl -1.589 -1.099 1.299; Cl -0.816 2.008 0.701; Cl -0.849 -0.984 -1.871"}}}, "run_times": ["r²SCAN single point on a molecule, to choose its spin, in VASP, 3 runs (6 to 12 atoms): 68 to 271 s each on 16 vCPUs (AMD EPYC).", "rev-vdW-DF2 relaxation of a crystal and its cell in VASP (36 atoms): 8,469 s on 16 vCPUs (Intel Xeon).", "rev-vdW-DF2 force constants of a crystal by finite differences in VASP (72 atoms): 3,761 s on 16 vCPUs (AMD EPYC).", "phonons and free energies from the force constants, in Phonopy (36 atoms): 4 s on 4 vCPUs (Intel Xeon).", "single points on a crystal, up to r²SCAN+rVV10, in VASP (36 atoms): 783 s on 16 vCPUs (AMD EPYC).", "single points on a crystal, up to PBE0, in VASP (36 atoms): 7,052 s on 32 vCPUs (AMD EPYC).", "rev-vdW-DF2 single point on a molecule in its crystal's shape, in VASP, 2 runs (12 atoms): 73 to 93 s each on 16 vCPUs (AMD EPYC).", "a search of a molecule's shapes, with the learned potential OrbMol-v2, 2 runs (6 to 12 atoms): 13 to 30 s each on 8 vCPUs (AMD EPYC).", "rev-vdW-DF2 relaxation of a molecule in VASP, 4 runs (6 to 12 atoms): 115 to 457 s each on 16 vCPUs (AMD EPYC, Intel Xeon).", "rev-vdW-DF2 force constants of a molecule by finite differences in VASP, 2 runs (6 to 12 atoms): 435 to 790 s each on 16 vCPUs (AMD EPYC, Intel Xeon).", "single points on a molecule, up to r²SCAN+rVV10, in VASP, 2 runs (6 to 12 atoms): 288 s each on 16 vCPUs (AMD EPYC).", "single points on a molecule, up to PBE0, in VASP, 2 runs (6 to 12 atoms): 78 to 135 s each on 16 vCPUs (AMD EPYC)."]}